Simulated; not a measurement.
{"formula": "SrPbHg2F8", "space_group": "I-4m2", "property": "orbital make-up of the electronic states", "method": {"name": "r²SCAN, with Löwdin's projections of the states", "program": "our DFT code", "known_error": "In our tests on 61 crystals, our DFT code and VASP agreed within 0.05 eV on a centre and 1 point on a share nine times in ten, but another choice of orbitals often changes a share by 10 to 60% of itself, and typically moves a centre by 0.1 eV, or by 0.3 for an early metal's d and 0.7 for a metal's p."}, "notes": ["Our DFT code projects the states on free atoms' orbitals, made orthogonal by Löwdin's method, and our own script averages over energy, so counts and shares are approximate.", "A shell's centre is the mean energy of the middle 80% of its filled states, over all its element's atoms, and its marks are the means around their 10% and 90% points. Its count includes its share of the bonds, so a formally empty shell has one too.", "What a shell has below the lowest energy that is counted, as in the 2s bands of N, O and F, is left out, so its count can be short.", "Energies are from the valence-band top, and states are counted down to −12 eV, or −17 for Pb 6s and Hg 5d. A shell may have gaps between its marks, so its centre is a mean and needn't be a level. Weight in a distant band can pull a mark far out, and the centre too.", "The shares of the highest filled and the lowest empty state are means over any states that are degenerate with them. Those within 0.3 eV can differ, since a flatter band nearby can outweigh that state.", "The empty d shell of Sr is projected on for the shares, and not for the counts.", "The d shell of Sr is wide enough to take in part of the neighbours' states, so its weight in the filled states can be too high.", "These states are calculated without spin–orbit coupling, which would split Hg 5d and Pb 6p.", "The remaining notes are on the crystal's structure and ground state.", "Without spin–orbit coupling, the gap in r²SCAN of a halide of Tl or Pb is typically about 10% too narrow."], "caution": "Some of these results are doubtful; see the notes after them.", "structure": {"cell": {"a": 5.707, "c": 11.354}, "sites": [["Sr", "2a", 0, 0, 0], ["Pb", "2c", 0, 0.5, 0.25], ["Hg", "2b", 0, 0, 0.5], ["Hg", "2d", 0, 0.5, 0.75], ["F", "16j", 0.2387, 0.252, 0.624]], "relaxed_in": "r²SCAN", "starting_structure": "a calculated one from the Alexandria database"}, "values": {"filled_shells": {"Pb 6s": {"electrons_per_atom": 1.9, "centre_eV": -4.24, "lower_mark_eV": -6.5, "upper_mark_eV": -0.2}, "Pb 6p": {"electrons_per_atom": 0.7, "centre_eV": -3.35, "lower_mark_eV": -5.0, "upper_mark_eV": -2.3}, "Hg 5d": {"electrons_per_atom": 9.9, "centre_eV": -4.27, "lower_mark_eV": -5.3, "upper_mark_eV": -1.7}, "F 2p": {"electrons_per_atom": 5.7, "centre_eV": -2.78, "lower_mark_eV": -4.9, "upper_mark_eV": -1.4}}, "shares_within_0.3_eV_of_the_valence_band_top_percent": {"F 2p": 62, "Pb 6s": 35, "Hg 5d": 1, "Sr 4d": 1, "the rest": 2}, "shares_within_0.3_eV_of_the_conduction_band_bottom_percent": {"F 2p": 21, "Pb 6s": 5, "Pb 6p": 3, "Sr 4d": 1, "the rest": 70}, "shares_of_the_highest_filled_state_percent": {"F 2p": 64, "Pb 6s": 35, "the rest": 1}, "shares_of_the_lowest_empty_state_percent": {"F 2p": 20, "Pb 6s": 10, "the rest": 70}}, "ground_state": {"method": "r²SCAN", "program": "our DFT code", "energy_above_hull_meV_per_atom": 5, "magnetic_order": "none"}, "notes_on_the_results": {"notes": ["The rest of the states lies in shells that aren't named, such as most elements' outer s, or in no orbital, as between the atoms. At the conduction-band bottom it is so large that the named shells are a poor description. Most metals' empty p shells aren't projected on, so their neighbours' counts and shares take in part of that weight."]}, "run_times": {"this_property": ["Our DFT code, r²SCAN single point with density of states, 2 runs (12 atoms, 5×5×5 k-mesh, 11×11×11 k-mesh for the density of states): 13 to 24 s each on 16 vCPUs.", "Of these, the runs added for the analysis of the shells (methods run: r²SCAN) used 6.4 vCPU-minutes.", "Of these, the runs added for the analysis of the band edges (methods run: r²SCAN) used 3.5 vCPU-minutes.", "A calculation may also rest on runs that weren't added for it."]}}